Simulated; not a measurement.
{"formula": "Mn2ZrNbO8", "space_group": "Cmmm", "property": "electric field gradients and quadrupole couplings", "method": {"name": "r²SCAN+U (U = 1.7 eV on Mn)", "program": "dft", "known_error": "In our tests on 74 crystals, none a known magnet or with a U, 83 quadrupole couplings lay typically 10% from the measured ones, but small ones can be far off, and in four salts with nearly degenerate d orbitals Fe's Mössbauer splittings were mostly 1.6 to 3 times too large."}, "notes": ["The gradients are for atoms at rest. Vzz is the tensor's principal value of largest size. A coupling is the size of eQVzz/h, for the isotope's tabulated quadrupole moment Q (Stone, IAEA, INDC(NDS)-0833, 2021). A site's number counts its element's sites in the structure's order.", "The gradients are those of the magnetic state, whose order, uneven filling of the orbitals or slight distortion can give a site a gradient or an asymmetry that the structure's symmetry forbids. Where it makes a site's atoms differ, the largest is given. An NQR line leaves out the hyperfine field of that order, which would split it.", "The remaining notes are on the crystal's structure and ground state.", "r²SCAN+U can choose the wrong magnetic order, or give one to a crystal that really has none."], "caution": "Some of these results are doubtful; see the notes after them.", "values": {"sites": {"Mn": {"Vzz_1e21_V_per_m2": 4.38, "asymmetry": 0.67, "isotope": "55Mn", "quadrupole_coupling_size_MHz": 35.0, "highest_NQR_line_MHz": 9.77}, "Zr": {"Vzz_1e21_V_per_m2": -5.24, "asymmetry": 0.81, "isotope": "91Zr", "quadrupole_coupling_size_MHz": 22.3, "highest_NQR_line_MHz": 6.08}, "Nb": {"Vzz_1e21_V_per_m2": 7.34, "asymmetry": 0.55, "Vzz_axis": "along a (towards a neighbouring O)", "isotope": "93Nb", "quadrupole_coupling_size_MHz": 56.8, "highest_NQR_line_MHz": 9.23}, "O1": {"Vzz_1e21_V_per_m2": -7.38, "asymmetry": 0.69, "isotope": "17O", "quadrupole_coupling_size_MHz": 4.57, "highest_NQR_line_MHz": 1.27}, "O2": {"Vzz_1e21_V_per_m2": -8.02, "asymmetry": 0.32, "isotope": "17O", "quadrupole_coupling_size_MHz": 4.96, "highest_NQR_line_MHz": 1.46}, "O3": {"Vzz_1e21_V_per_m2": 5.55, "asymmetry": 0.0, "isotope": "17O", "quadrupole_coupling_size_MHz": 3.43, "highest_NQR_line_MHz": 1.03}}}, "structure": {"cell": {"a": 6.557, "b": 6.653, "c": 6.107}, "sites": [["Mn", "4k", 0, 0, 0.2511], ["Zr", "2b", 0.5, 0, 0], ["Nb", "2c", 0.5, 0, 0.5], ["O", "4g", 0.1815, 0, 0], ["O", "4h", 0.1901, 0, 0.5], ["O", "8n", 0, 0.3016, 0.2616]], "relaxed_in": "r²SCAN+U (U = 1.7 eV on Mn)", "starting_structure": "a calculated one from the Alexandria database"}, "ground_state": {"method": "r²SCAN+U", "program": "dft", "energy_above_hull_meV_per_atom": 86, "magnetic_order": "antiferromagnetic"}, "notes_on_the_results": {"notes": ["By Löwdin's projections, Nb's d orbitals hold 3.03 electrons, and dxy + dx²−y² − (dxz + dyz)/2 − dz² is +0.02, with z along the axis of Vzz. These counts move charge from anions to cations, so they compare only between sites with like neighbours, and to about 0.03 electron. A positive imbalance makes Vzz more positive, but uneven p orbitals, which aren't counted, often outweigh it.", "At Mn, Zr, O1, O2 and O3, a coarser mesh of k-points may change the gradient by up to a quarter, or by 0.04 × 10²¹ V/m² where it is small.", "Where the asymmetry is near 1, Vzz's sign and axis say little.", "The remaining notes are on the crystal's structure and ground state.", "The electrons with a U may settle in several states, and this is the lowest that a search found in this cell.", "The ground state's Fermi level lies about 0.7 eV above a gap of about 0.5 eV, with 1 electron between them for every 12 atoms.", "The crystal comes out as a metal with its U, which suits insulators: a U favours moments, and an order of charges or orbitals that would open a gap can be missed."]}, "run_times": {"this_property": ["r²SCAN+U single point with electric field gradients, 2 runs (12 atoms, spin-polarised): 43 s (640 k-points) and 73 s (1,372 k-points) on 16 vCPUs (AMD EPYC).", "r²SCAN+U single point (12 atoms, 640 k-points, spin-polarised): 40 s on 16 vCPUs (AMD EPYC).", "Together these used 42 vCPU-minutes."]}}